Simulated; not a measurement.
{"formula": "MgThNpO6", "space_group": "P-31c", "property": "relaxed structure and formation energy", "method": {"name": "r²SCAN+U (U = 1 eV on Np)", "program": "dft", "known_error": "On 18 oxides and halides of Np and Pu in our tests, each left out of the fit of its elements' energies, it missed measured formation enthalpies by 0.04 eV per atom on average, but, partly against estimated enthalpies, it put some halides 0.05 to 0.27 too low."}, "notes": ["A learned potential took the relaxation's first steps, and DFT finished it. No distortion of lower symmetry was looked for, except any that an order of spins or orbitals brings, so the crystal may be unstable against one.", "The values with spin–orbit coupling rest on a further run, with no atom moved and the spins started along c. All the others leave it out.", "The hull is built from a list of measured and predicted phases of these elements, in the same method. Most of those were relaxed by a learned potential and then loosely by DFT, which in a few left the potential's cell as it was.", "The energies of the metals with a U, and of O₂, F₂ and Cl₂, each have a shift that is fitted to measured formation enthalpies.", "The formation energy is relative to hcp Mg, fcc Th, Np's fitted energy and O₂'s fitted energy.", "Our list of phases has no other structure of this formula, so none was compared.", "The moments on neptunium are the spins alone, without the orbital moment, which opposes the spin and is usually as large or larger. The real moments on neptunium, and their order, may be quite different, or they may vanish.", "Thorium and neptunium have no stable isotopes, so this crystal is radioactive.", "The formation energy isn't corrected for spin–orbit coupling.", "In our tests on NpO₂ and PuO₂, the gap in r²SCAN+U was 0.9 to 1.4 eV too narrow (against the measured gaps in McCleskey et al., J. Appl. Phys. 113, 013515, 2013).", "With spin–orbit coupling a gap in r²SCAN+U is usually too narrow, so it needn't be nearer the real one than the gap without.", "r²SCAN+U can choose the wrong magnetic order, or give one to a crystal that really has none."], "caution": "Some of these results are doubtful; see the notes after them.", "structure": {"cell": {"a": 5.382, "c": 10.079}, "sites": [["Mg", "2c", "1/3", "2/3", 0.25], ["Th", "2b", 0, 0, 0], ["Np", "2d", "2/3", "1/3", 0.25], ["O", "12i", 0.0052, 0.3532, 0.638]], "relaxed_in": "r²SCAN+U (U = 1 eV on Np)", "before_relaxation": {"source": "a calculated one from the Alexandria database", "space_group": "P-31c", "cell": {"a": 5.424, "c": 10.123}, "sites": [["Mg", "2c", "1/3", "2/3", 0.25], ["Th", "2b", 0, 0, 0], ["Np", "2d", "2/3", "1/3", 0.25], ["O", "12i", 0.007, 0.3525, 0.6377]]}}, "values": {"formation_energy_eV_per_atom": -3.347, "energy_above_hull_meV_per_atom": 67, "band_gap_eV": 2.75, "gap_is_direct": false, "least_direct_gap_eV": 2.77, "density_g_per_cm3": 7.74, "volume_Å3_per_atom": 14.05, "magnetic_order": "antiferromagnetic", "kind_of_order_is_decided_in_this_method": false, "net_moment_μB_per_formula_unit": 0.0, "band_gap_with_spin_orbit_eV": 2.44, "dimensions_of_bonding": 3, "is_polar": false, "nearest_neighbours_Å": {"Np–O": 2.06, "Mg–O": 2.1, "Th–O": 2.34}, "neighbours": {"Mg": "6 O at 2.10 Å [MgO₆ octahedron, angles 83 to 94°]", "Th": "6 O at 2.34 Å [ThO₆ octahedron]", "Np": "6 O at 2.06 Å [NpO₆ octahedron, angles 84 to 93°]", "O": "1 Np at 2.06 Å, 1 Mg at 2.10 Å and 1 Th at 2.34 Å"}, "shortest_distances_of_other_pairs_Å": {"Mg–Np": 3.11}, "lowest_mixture_of_other_formulas": [{"formula": "MgNpO4", "space_group": "Cmmm", "share_of_atoms": 0.667, "formation_energy_eV_per_atom": -2.975, "structure_is_by_analogy": true}, {"formula": "ThO2", "space_group": "Fm-3m", "share_of_atoms": 0.333, "formation_energy_eV_per_atom": -4.293, "structure_is_from": "the Materials Project"}], "energy_above_that_mixture_meV_per_atom": 67}, "notes_on_the_results": {"notes": ["The lowest orders that were compared lie within 1 meV per magnetic atom of each other, so in this method the crystal would order only below about 10 K, if at all, unless other pairs of spins couple more strongly.", "Through its 6 O, Mg shares edges with 3 Np, and corners with 6 Th. Through its 6 O, Th shares corners with 6 Mg and 6 Np. Through its 6 O, Np shares edges with 3 Mg, and corners with 6 Th.", "The magnetic order is undecided, since the lowest states are too close to rank with confidence.", "Occupations of the f shells' natural orbitals, out of 1 for each spin, with U = 1 eV on Np: Np, majority 1.00, 0.37, 0.36 × 2, 0.13 × 3 and minority 0.27, 0.26 × 2, 0.12 × 3, 0.00. These 5f orbitals are found without spin–orbit coupling, which would mix them, so the real states are combinations of them.", "The electrons with a U may settle in several states, and this is the lowest that a search found in this cell.", "The band gap is indirect, from Γ to a point near k = (0.13, 0.08, 0). At their nearest, the two edges' k-points lie 0.24 Å⁻¹ apart. The least direct gap lies at Γ. Here k is in the reciprocal axes of the conventional cell."]}, "run_times": {"relaxation_and_ground_state": ["The learned potential PET-OMat, first guess at the structure, which DFT may not use (18 atoms): 11 s on 4 vCPUs (AMD EPYC).", "r²SCAN+U single point, 9 runs (18 atoms): from 8 s (48 k-points, light settings) to 1.7 min (48 k-points, spin-polarised) on 4 vCPUs, summing to 4.5 min.", "r²SCAN+U single point, 7 runs (spin-polarised): from 15 s (36 atoms, 24 k-points, light settings) to 31 s (18 atoms, 48 k-points) on 16 vCPUs, summing to 2.5 min.", "r²SCAN+U search for the lowest filling of the orbitals, 2 runs (18 atoms, 12 k-points, spin-polarised, light settings): 7 to 85 s each on 4 vCPUs.", "r²SCAN+U relaxation (18 atoms, 48 k-points, spin-polarised, 7 steps): 53 s on 16 vCPUs (Intel Xeon).", "r²SCAN+U single point with band energies, 2 runs (18 atoms, 196 k-points, spin-polarised): 18 s (bands at 15 k-points) and 23 s (bands at 36 k-points) on 16 vCPUs (AMD EPYC).", "r²SCAN+U single point with band energies (18 atoms, 32 k-points, bands at 10 k-points, spin-polarised): 21 s on 4 vCPUs (AMD EPYC).", "r²SCAN+U+SOC single point with band energies, 2 runs (18 atoms, 32 k-points): 38 s (bands at 10 k-points) and 8.4 min (with a search for the band edges over many further k-points) on 16 vCPUs.", "Together these used 3.9 vCPU-hours."]}}